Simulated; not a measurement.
{"formula": "MgAl4", "space_group": "Immm", "property": "orbital make-up of the electronic states", "method": {"name": "r²SCAN, with Löwdin's projections of the states", "program": "our DFT code", "known_error": "In our tests on 61 crystals, our DFT code and VASP agreed within 0.05 eV on a centre and 1 point on a share nine times in ten, but another choice of orbitals often changes a share by 10 to 60% of itself, and typically moves a centre by 0.1 eV, or by 0.3 for an early metal's d and 0.7 for a metal's p."}, "notes": ["Our DFT code projects the states on free atoms' orbitals, made orthogonal by Löwdin's method, and our own script averages over energy, so counts and shares are approximate.", "A shell's centre is the mean energy of the middle 80% of its filled states, over all its element's atoms, and its marks are the means around their 10% and 90% points. Its count includes its share of the bonds, so a formally empty shell has one too.", "Energies are from the Fermi level, and states are counted down to −17 eV. A shell may have gaps between its marks, so its centre is a mean and needn't be a level. Weight in a distant band can pull a mark far out, and the centre too.", "Densities of states are of both spins, and are converged to about 5%, except beside narrow peaks and in dips. Those at the Fermi level are averaged over about 0.1 eV, so beside a steep edge they take in its tail.", "The rest of the states lies in shells that aren't named, such as most elements' outer s, or in no orbital, as between the atoms. Most metals' empty p shells aren't projected on, so their neighbours' counts and shares take in part of that weight."], "values": {"filled_shells": {"Al 3p": {"electrons_per_atom": 2.3, "centre_eV": -4.04, "lower_mark_eV": -8.3, "upper_mark_eV": -0.8}}, "states_at_the_fermi_level_per_eV_per_atom": 0.38, "mean_states_per_eV_per_atom_in_ranges_from_the_fermi_level": {"−1.5 to 0 eV": 0.36, "−0.3 to 0 eV": 0.38, "0 to 0.3 eV": 0.37, "0 to 1.5 eV": 0.39}, "shares_at_the_fermi_level_percent": {"Al 3p": 62, "the rest": 38}, "states_at_the_fermi_level_per_eV_per_atom_of_its_element": {"Al 3p": 0.3}}, "structure": {"cell": {"a": 2.886, "b": 4.063, "c": 14.586}, "sites": [["Mg", "2a", 0, 0, 0], ["Al", "4i", 0, 0, 0.2008], ["Al", "4i", 0, 0, 0.3932]], "relaxed_in": "r²SCAN", "starting_structure": "a calculated one from the Alexandria database"}, "ground_state": {"method": "r²SCAN", "program": "our DFT code", "energy_above_hull_meV_per_atom": 32, "magnetic_order": "none"}, "notes_on_the_results": {"notes": ["Within 1.5 eV of the Fermi level the density of states, per eV and atom and averaged over about 0.1 eV, is highest (0.42) at +1.05 eV. Within 1.5 eV of the Fermi level it is lowest (0.31) at the lower end of that range."]}, "run_times": {"this_property": ["Our DFT code, r²SCAN single point with density of states (5 atoms, 13×13×13 k-mesh, 23×23×23 k-mesh for the density of states): 15 s on 16 vCPUs (AMD EPYC)."]}}